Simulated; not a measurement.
{"formula": "NbP2S8", "space_group": "P-4n2", "property": "orbital make-up of the electronic states", "method": {"name": "r²SCAN, with Löwdin's projections of the states", "program": "our DFT code", "known_error": "In our tests on 61 crystals, our DFT code and VASP agreed within 0.05 eV on a centre and 1 point on a share nine times in ten, but another choice of orbitals often changes a share by 10 to 60% of itself, and typically moves a centre by 0.1 eV, or by 0.3 for an early metal's d and 0.7 for a metal's p."}, "notes": ["Our DFT code projects the states on free atoms' orbitals, made orthogonal by Löwdin's method, and our own script averages over energy, so counts and shares are approximate.", "A shell's centre is the mean energy of the middle 80% of its filled states, over all its element's atoms, and its marks are the means around their 10% and 90% points. Its count includes its share of the bonds, so a formally empty shell has one too.", "Energies are from the valence-band top, and states are counted down to −17 eV. A shell may have gaps between its marks, so its centre is a mean and needn't be a level. Weight in a distant band can pull a mark far out, and the centre too.", "The shares of the highest filled and the lowest empty state are means over any states that are degenerate with them. Those within 0.3 eV can differ, since a flatter band nearby can outweigh that state.", "The rest of the states lies in shells that aren't named, such as most elements' outer s, or in no orbital, as between the atoms. Most metals' empty p shells aren't projected on, so their neighbours' counts and shares take in part of that weight.", "The remaining notes are on the crystal's structure and ground state.", "The gap in r²SCAN is typically 20 to 30% too narrow, by our tests."], "caution": "The crystal's structure or ground state is in some doubt; see the notes after the results.", "structure": {"cell": {"a": 12.155, "c": 7.579}, "sites": [["Nb", "4f", 0.0832, 0.4168, 0.25], ["P", "8i", 0.075, 0.1737, 0.0746], ["S", "8i", 0.0095, 0.7762, 0.2863], ["S", "8i", 0.0214, 0.8537, 0.8456], ["S", "8i", 0.0582, 0.5591, 0.4868], ["S", "8i", 0.1843, 0.2874, 0.0089]], "relaxed_in": "r²SCAN", "starting_structure": "a measured one from the Crystallography Open Database"}, "values": {"filled_shells": {"Nb 4d": {"electrons_per_atom": 4.0, "centre_eV": -3.03, "lower_mark_eV": null, "upper_mark_eV": -0.2}, "P 3p": {"electrons_per_atom": 2.8, "centre_eV": null, "lower_mark_eV": null, "upper_mark_eV": -4.3}, "S 3p": {"electrons_per_atom": 4.4, "centre_eV": -3.44, "lower_mark_eV": -7.1, "upper_mark_eV": -1.3}}, "shares_within_0.3_eV_of_the_valence_band_top_percent": {"Nb 4d": 68, "S 3p": 27, "P 3p": 1, "the rest": 4}, "shares_within_0.3_eV_of_the_conduction_band_bottom_percent": {"S 3p": 46, "Nb 4d": 17, "P 3p": 13, "the rest": 25}, "shares_of_the_highest_filled_state_percent": {"Nb 4d": 67, "S 3p": 28, "P 3p": 1, "the rest": 3}, "shares_of_the_lowest_empty_state_percent": {"S 3p": 53, "Nb 4d": 16, "P 3p": 11, "the rest": 21}}, "ground_state": {"method": "r²SCAN", "program": "our DFT code", "energy_above_hull_meV_per_atom": 0, "magnetic_order": "none"}, "notes_on_the_results": {"notes": ["Part of P 3p lies far down, among the s bands, which pull its lower mark down to −14.2 eV, and can pull its centre too, which comes out at −8.39 eV, so neither is given as a value.", "Part of Nb 4d lies far down, among the s bands, which pull its lower mark down to −9.4 eV, so that isn't given as a value.", "The remaining notes are on the crystal's structure and ground state.", "Its volume ends 7% larger than in the measured structure from which it began, which is beyond the usual error."]}, "run_times": {"this_property": ["Our DFT code, r²SCAN single point with density of states (44 atoms, 36 k-points, 200-point k-mesh for the density of states): 2.8 min on 16 vCPUs (AMD EPYC)."]}}